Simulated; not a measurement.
{"formula": "Tl2CdBr3Cl", "space_group": "Immm", "property": "effective masses", "method": {"name": "r²SCAN+rVV10 without spin–orbit coupling or phonons, as the bare bands' conductivity masses, averaged over each edge's carriers at 300 K", "program": "The DFT code and BoltzTraP2 26.3.1", "known_error": "In our tests against HSE06 with spin–orbit coupling, r²SCAN's mean masses were 8% off for the electrons of 12 semiconductors and 13% off for the holes of nine, which were mostly too light."}, "notes": ["A carrier's mass is the harmonic mean over directions.", "The distance to the next band is the least at one k-point, among the states within 0.1 eV of the edge.", "Spin–orbit coupling on its heavy atoms can change the masses markedly.", "Coordinates of k are in the reciprocal axes of the conventional cell.", "The remaining notes are on the crystal's structure and ground state.", "Without spin–orbit coupling, the gap in r²SCAN+rVV10 of a halide of Tl or Pb is typically about 10% too narrow.", "With spin–orbit coupling a gap in r²SCAN+rVV10 is usually too narrow, so it needn't be nearer the real one than the gap without."], "structure": {"cell": {"a": 5.143, "b": 5.379, "c": 16.378}, "sites": [["Tl", "4i", 0, 0, 0.3614], ["Cd", "2a", 0, 0, 0], ["Br", "2d", 0.5, 0, 0.5], ["Br", "4i", 0, 0, 0.1677], ["Cl", "2b", 0, 0.5, 0.5]], "relaxed_in": "r²SCAN+rVV10", "starting_structure": "a calculated one from the Alexandria database"}, "values": {"electron_mass_mₑ": 0.35, "electron_masses_by_direction_mₑ": {"along c": 0.26, "along b": 0.41, "along a": 0.43}, "electron_density_of_states_mass_mₑ": 0.35, "effective_density_of_conduction_states_at_300_K_per_cm3": 5.3e+18, "conduction_bottom_at": "Γ", "distance_to_the_next_conduction_band_eV": 1.83, "hole_mass_mₑ": 0.85, "hole_masses_by_direction_mₑ": {"along c": 0.47, "along a": 0.91, "along b": 3.6}, "hole_density_of_states_mass_mₑ": 2.4, "effective_density_of_valence_states_at_300_K_per_cm3": 9.2e+19, "valence_top_at": "near k = (0.45, 0, 0)", "distance_to_the_next_valence_band_eV": 0.3}, "ground_state": {"method": "r²SCAN+rVV10", "program": "dft", "energy_above_hull_meV_per_atom": 56, "magnetic_order": "none"}, "run_times": {"this_property": ["r²SCAN+rVV10 single point with band energies (7 atoms, 36 k-points, bands at 48 k-points): 11 s on 4 vCPUs (Intel Xeon).", "r²SCAN+rVV10 single point with band energies, 5 runs (7 atoms, 36 k-points): from 4 s (bands at 254 k-points) to 12 s (bands at 283 k-points) on 16 vCPUs, summing to 42 s.", "BoltzTraP2, band interpolation and Boltzmann transport (7 atoms, 4 bands, 794 irreducible k-points): 24 s on 4 vCPUs (AMD EPYC).", "Together these used 14 vCPU-minutes."]}}